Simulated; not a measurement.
{"formula": "Ca2MgSe3", "space_group": "Immm", "property": "band gap under pressure", "method": {"name": "r²SCAN, from cells of slightly less and more volume with the shape and atoms relaxed, at 0 K", "program": "dft", "known_error": "In our tests of r²SCAN on nine mostly stiff crystals without moments, the gap's dE/d ln V was on average 1.0 eV from the measured one and its dE/dP 7 meV per GPa, though a soft crystal's error per GPa can be many times that."}, "notes": ["The remaining notes are on the crystal's structure and ground state.", "The gap in r²SCAN is typically 20 to 30% too narrow, by our tests."], "structure": {"cell": {"a": 4.074, "b": 5.842, "c": 12.25}, "sites": [["Ca", "4i", 0, 0, 0.3323], ["Mg", "2a", 0, 0, 0], ["Se", "2d", 0.5, 0, 0.5], ["Se", "4j", 0.5, 0, 0.1553]], "relaxed_in": "r²SCAN", "starting_structure": "a calculated one from the Alexandria database"}, "values": {"gap_slope_with_pressure_meV_per_GPa": -40.8, "gap_slope_with_log_volume_eV": 2.26, "least_direct_gap_slope_with_log_volume_eV": -4.3, "hydrostatic_bulk_modulus_GPa": 55.4}, "ground_state": {"method": "r²SCAN", "program": "dft", "energy_above_hull_meV_per_atom": 35, "band_gap_eV": 2.76, "magnetic_order": "none"}, "notes_on_the_results": {"notes": ["With 2% less and more volume (steps of 0.02 in ln V), and the shape and atoms relaxed, the pressure changes by +1.15 and −1.06 GPa, which is a bulk modulus of 55.4 GPa. Each 1% of volume changes a by 0.32%, b by 0.35% and c by 0.32%.", "The r²SCAN gap changes by −47 meV when squeezed and by +44 meV when stretched, so dE/d ln V is 2.26 eV and dE/dP is −40.8 meV per GPa.", "The least direct gap changes by +85 meV when squeezed and by −87 meV when stretched, so its dE/d ln V is −4.30 eV and its dE/dP is 77.7 meV per GPa."]}, "run_times": {"this_property": ["r²SCAN relaxation in a fixed cell, 6 runs (6 atoms, 243 k-points): from 10 s (1 step) to 15 s (3 steps) on 4 vCPUs (AMD EPYC), summing to 78 s.", "r²SCAN single point with band energies, 3 runs (6 atoms, 64 k-points, bands at 31 k-points): 7 s each on 4 vCPUs (AMD EPYC), summing to 21 s.", "Together these used 6.6 vCPU-minutes."]}}